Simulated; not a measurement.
{"material": "amorphous Ge₂₃Se₄₈Te₂₉", "nominal_atomic_percent": {"Ge": 23.0, "Se": 48.0, "Te": 29.0}, "how_its_cells_were_made": "A learned potential (a NEP) cooled 6 melts of about 100 atoms (starting temperature 1200 K) at 0.7 K/ps, under 0.3 GPa, and another, PET-MAD, annealed them. VASP, in r²SCAN+rVV10 without spin, then relaxed each glass's atoms and volume at 0 K. The melts were cooled under a load, which was chosen to bring six trial glasses near their measured densities. So fast a quench leaves more disorder than a real glass has, and the composition may really crystallise or unmix.", "cell": "Number 4 of 6. One cell's values scatter about the glass's.", "atoms_in_the_cell": {"Ge": 23, "Se": 48, "Te": 29}, "structure": {"method": "A learned potential's quench, last relaxed in r²SCAN+rVV10 by our DFT code.", "cubic_cell_side_angstrom": 14.95, "positions_angstrom": {"Ge": [[7.37, 0.84, 14.09], [3.2, 8.95, 1.02], [12.96, 10.38, 3.83], [5.01, 2.63, 11.95], [0.13, 5.02, 5.61], [0.34, 7.69, 3.0], [6.5, 7.75, 1.04], [0.15, 5.65, 11.15], [3.67, 12.43, 10.82], [9.48, 13.89, 5.93], [2.36, 4.3, 8.14], [2.2, 0.43, 12.62], [9.98, 7.73, 0.55], [2.92, 13.51, 7.39], [5.74, 5.01, 9.53], [6.71, 2.68, 2.13], [0.49, 11.48, 6.81], [13.92, 14.12, 13.53], [14.23, 8.28, 6.36], [8.71, 1.76, 5.19], [12.9, 4.14, 13.29], [11.45, 6.15, 10.87], [9.35, 5.9, 8.64]], "Se": [[3.92, 0.03, 5.86], [4.53, 3.37, 8.31], [7.89, 4.11, 9.1], [11.35, 4.64, 9.04], [13.84, 6.15, 7.27], [3.88, 13.7, 12.81], [8.6, 2.11, 0.88], [1.99, 6.08, 9.69], [7.33, 9.83, 1.92], [0.11, 14.89, 11.62], [1.46, 11.51, 10.77], [3.99, 9.52, 3.18], [1.35, 5.89, 13.17], [14.52, 9.77, 8.16], [10.45, 12.82, 10.9], [2.73, 2.32, 11.31], [5.18, 0.9, 2.41], [6.55, 11.76, 7.08], [14.48, 5.44, 3.36], [1.22, 8.57, 5.02], [5.28, 4.41, 1.23], [7.67, 0.3, 6.74], [1.79, 1.09, 14.86], [8.1, 6.48, 14.76], [2.86, 11.25, 6.62], [11.82, 0.3, 13.71], [0.41, 14.23, 0.48], [1.99, 6.96, 1.49], [2.45, 5.19, 5.95], [7.38, 3.53, 4.28], [14.32, 12.08, 4.8], [6.6, 1.31, 10.75], [13.47, 7.41, 10.95], [5.12, 1.94, 14.2], [5.39, 7.22, 8.76], [10.75, 5.02, 12.82], [14.0, 3.55, 11.23], [13.91, 9.29, 1.92], [13.43, 11.8, 13.37], [9.9, 0.19, 3.87], [4.33, 14.03, 9.19], [8.32, 2.01, 12.19], [4.83, 8.18, 14.39], [10.15, 3.15, 6.43], [9.66, 7.59, 10.3], [12.18, 8.66, 5.25], [11.6, 6.22, 1.43], [5.35, 4.98, 11.86]], "Te": [[5.14, 12.5, 0.85], [9.22, 12.74, 0.66], [3.45, 12.05, 3.0], [8.12, 10.01, 12.73], [14.2, 5.96, 14.62], [10.6, 9.64, 13.83], [5.56, 6.29, 2.98], [12.7, 11.66, 10.94], [7.21, 13.54, 2.41], [9.37, 8.71, 2.89], [11.0, 11.9, 3.23], [11.74, 14.18, 7.28], [7.57, 12.9, 13.37], [5.21, 10.31, 10.79], [11.56, 4.2, 4.62], [12.67, 2.27, 0.1], [8.83, 7.32, 6.51], [9.63, 5.02, 2.73], [7.4, 11.37, 9.5], [0.42, 13.76, 8.02], [3.16, 2.47, 3.08], [14.29, 2.58, 5.9], [2.01, 10.95, 14.84], [0.7, 2.3, 8.32], [1.97, 9.57, 12.33], [2.09, 0.15, 4.06], [8.7, 11.4, 5.74], [10.86, 0.11, 9.68], [6.19, 6.69, 6.39]]}}, "density": {"method": "The volume that VASP's r²SCAN+rVV10 gave after the learned potential's quench.", "known_error": "It was about 4% under the measured density in 32 chalcogenide glasses and films.", "g_per_cm3": 4.55}, "thermal_conductivity": {"method": "Calculated by the harmonic theory of Allen and Feldman, in r²SCAN+rVV10 without spin, by our plane-wave PAW DFT code. That relaxed the cell's atoms again at its volume, to 0.003 eV/Å, and found its force constants by perturbation theory, at 300 eV and Γ. They were interpolated to 4×4×4 wavevectors. The long-ranged forces of the Born charges are left out in this cell, where the filled and empty levels at that k-point, which may be a defect's, lie within 0.5 eV, and the levels there are smeared by 0.05 eV. A mode's diffusivity sums its couplings to the others by the heat flux, and we gave that sum's delta function a Gaussian's standard deviation of 0.34 meV, which is four spacings of the lower half of the modes. The modes have Bose–Einstein statistics, and the structure is frozen at every temperature. Anharmonicity, the long free paths of sound waves, any electrons' heat and a film's interfaces are left out.", "known_error": "It usually reads low, and it failed its check on changes. For about 35 chalcogenide glasses and films at room temperature, it gave a median of about 0.75 of the measured value, and 0.6 to 1.15 for eight in ten. Most bulk selenides read about 0.7, as did Ge₂Sb₂Te₅, the best-measured film, while one laboratory's films and two Te-rich glasses mostly read high. It followed the changes among bulk Ge–Ga–Se glasses, but among like tellurides it did worse than assuming none. Other temperatures are unchecked, and many such glasses soften or crystallise below 600 K.", "at_300_k_w_per_m_k": 0.113, "along_x_y_and_z_at_300_k_w_per_m_k": [0.119, 0.108, 0.111], "by_temperature_w_per_m_k": {"100 K": 0.105, "150 K": 0.109, "200 K": 0.111, "250 K": 0.112, "300 K": 0.113, "400 K": 0.113, "500 K": 0.114, "600 K": 0.114}}, "run_times": ["r²SCAN+rVV10 relaxation, perturbation theory and Allen–Feldman sums in our DFT code (100 atoms): 2,629 s on 16 vCPUs (AMD EPYC)."]}